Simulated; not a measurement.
{"formula": "SrAl4O7", "space_group": "Pmn2_1", "property": "relaxed structure and formation energy", "method": {"name": "r²SCAN", "program": "dft", "known_error": "On oxides and halides in our tests, it missed measured formation enthalpies by 0.07 eV per atom and volumes by 1% on average. Its competing phases and elements may have used one too. Put on one zero, their energies agreed within 0.13 meV per atom in nine of ten, but about one magnetic run in fifty ended in another state."}, "notes": ["The hull is built from a list of measured and predicted phases of these elements, in the same method. Most of those were relaxed by a learned potential and then loosely by DFT, which in a few left the potential's cell as it was.", "A label such as Al1 counts that element's sites, in the structure's order.", "The formation energy is relative to fcc Sr (ferromagnetic in r²SCAN, unlike the real metal; the moments lower that metal by about 8 meV per Sr atom), fcc Al and O₂ molecules.", "The gap in r²SCAN is typically 20 to 30% too narrow, by our tests."], "structure": {"cell": {"a": 12.759, "b": 5.13, "c": 4.879}, "sites": [["Sr", "2a", 0, 0.1382, 0], ["Al", "4b", 0.1186, 0.6739, 0.4429], ["Al", "4b", 0.249, 0.1751, 0.4315], ["O", "2a", 0, 0.794, 0.327], ["O", "4b", 0.1312, 0.7431, 0.7907], ["O", "4b", 0.1349, 0.3459, 0.3608], ["O", "4b", 0.2235, 0.8589, 0.2882]], "relaxed_in": "r²SCAN", "before_relaxation": {"source": "a calculated one from the Alexandria database", "space_group": "Pmn2_1", "cell": {"a": 12.936, "b": 5.212, "c": 4.954}, "sites": [["Sr", "2a", 0, 0.1239, 0], ["Al", "4b", 0.1193, 0.6725, 0.4347], ["Al", "4b", 0.2489, 0.1724, 0.4209], ["O", "2a", 0, 0.7848, 0.319], ["O", "4b", 0.1317, 0.7516, 0.7776], ["O", "4b", 0.1364, 0.3471, 0.3544], ["O", "4b", 0.2208, 0.8612, 0.2742]]}}, "values": {"formation_energy_eV_per_atom": -3.249, "energy_above_hull_meV_per_atom": 81, "cohesive_energy_eV_per_atom": 6.25, "band_gap_eV": 4.79, "gap_is_direct": false, "least_direct_gap_eV": 4.92, "density_g_per_cm3": 3.2, "volume_Å3_per_atom": 13.3, "magnetic_order": "none", "dimensions_of_bonding": 3, "is_polar": true, "nearest_neighbours_Å": {"Al–O": 1.73, "Sr–O": 2.38}, "neighbours": {"Sr": "5 O (1 at 2.38, 2 at 2.68 and 2 at 2.82 Å) [2 more O at 3.49 Å]", "Al1 and Al2": "4 O at 1.73 to 1.81 Å [AlO₄ tetrahedron, angles 103 to 123°]", "O1": "2 Al at 1.73 Å (122° apart) and 1 Sr at 2.38 Å", "O2 and O3": "2 Al at 1.73 to 1.74 Å (121 to 123° apart) and 1 Sr at 2.68 to 2.82 Å", "O4": "3 Al (1 at 1.78, 1 at 1.80 and 1 at 1.81 Å)"}, "shortest_distances_of_other_pairs_Å": {"Al–Al": 3.02, "Sr–Al": 3.55}, "lowest_mixture_of_other_formulas": [{"formula": "Sr4Al14O25", "space_group": "Pmma", "share_of_atoms": 0.843, "formation_energy_eV_per_atom": -3.331, "structure_is_from": "the Materials Project"}, {"formula": "SrAl12O19", "space_group": "P6_3/mmc", "share_of_atoms": 0.157, "formation_energy_eV_per_atom": -3.321, "structure_is_from": "the Materials Project"}], "energy_above_that_mixture_meV_per_atom": 81}, "measured": ["Measured on SrAl4O7 (β, orthorhombic, Cmme): density 4.84 g/cm³ (single crystal, X-ray density, phase prepared at high pressure).", "Measured on SrAl4O7 (C2/c): optical gap 5.11 eV (powder, doped with 15% Dy3+, combustion synthesis, UV absorption).", "Measured on SrAl4O7 (C2/c): volume 13.03 Å³/atom (diffraction)."], "notes_on_the_results": {"notes": ["DFT reaches this structure both by itself and after a learned potential has taken the relaxation's first steps. No distortion of lower symmetry was looked for, except any that an order of spins or orbitals brings, so the crystal may be unstable against one.", "Through its 5 O, Sr shares corners with 10 Al. Through its 4 O, Al1 shares corners with 3 Sr and 5 Al (Al–O–Al 116 to 123°). Through its 4 O, Al2 shares corners with 2 Sr and 6 Al (Al–O–Al 116 to 123°).", "Another structure of this formula, a measured one (COD 9007445) in space group C2/c, lies 68 meV per atom below the crystal. That structure has a formation energy of −3.318 eV per atom and 13.1 Å³ per atom, and is listed with 24 atoms in its primitive cell. On its own mesh of k-points, that structure's gap is 4.5 eV in r²SCAN.", "No moments survive from a start with parallel spins.", "The band gap is indirect, from the zone-boundary point k = (0.5, 0.5, 0.5) to Γ. The least direct gap lies at Γ. Here k is in the reciprocal axes of the conventional cell."]}, "run_times": {"relaxation_and_ground_state": ["The learned potential PET-MAD, first guess at the structure, which DFT may not use (24 atoms): 19 s on 4 vCPUs (AMD EPYC).", "r²SCAN single point, 3 runs (24 atoms): from 23 s (32 k-points, spin-polarised) to 27 s (120 k-points) on 4 vCPUs (AMD EPYC), summing to 74 s.", "r²SCAN relaxation (24 atoms, 32 k-points, 6 steps): 12 s on 16 vCPUs (AMD EPYC).", "r²SCAN relaxation (24 atoms, 18 k-points, 5 steps): 18 s on 4 vCPUs (AMD EPYC).", "r²SCAN single point with band energies (24 atoms, 32 k-points, bands at 58 k-points): 17 s on 16 vCPUs (AMD EPYC).", "r²SCAN single point with band energies (24 atoms, 32 k-points, bands at 15 k-points): 14 s on 4 vCPUs (AMD EPYC).", "Together these used 16 vCPU-minutes."]}}